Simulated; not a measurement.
{"formula": "CsAl(NH2)4", "space_group": "P4/n", "property": "effective masses", "method": {"name": "r²SCAN+rVV10 without spin–orbit coupling or phonons, as the bare bands' conductivity masses, averaged over each edge's carriers at 300 K", "program": "The DFT code and BoltzTraP2 26.3.1", "known_error": "We have no test on bands as narrow as its holes', whose masses depend strongly on the functional, and whose real carriers often hop as small polarons, while in our tests the electrons' masses of 12 semiconductors were 8% off HSE06's."}, "notes": ["A carrier's mass is the harmonic mean over directions.", "The distance to the next band is the least at one k-point, among the states within 0.1 eV of the edge.", "Coordinates of k are in the reciprocal axes of the conventional cell.", "The remaining notes are on the crystal's structure and ground state.", "The gap in r²SCAN+rVV10 is typically 20 to 30% too narrow, by our tests."], "values": {"electron_mass_mₑ": 0.41, "electron_masses_by_direction_mₑ": {"in the ab plane": 0.4, "along c": 0.43}, "electron_density_of_states_mass_mₑ": 0.41, "effective_density_of_conduction_states_at_300_K_per_cm3": 6.5e+18, "conduction_bottom_at": "Γ", "distance_to_the_next_conduction_band_eV": 0.97, "hole_mass_mₑ": 6.9, "hole_masses_by_direction_mₑ": {"in the ab plane": 14, "along c": 3.4}, "hole_density_of_states_mass_mₑ": 11, "effective_density_of_valence_states_at_300_K_per_cm3": 9.6e+20, "valence_top_at": "near k = (0.45, 0.48, 0.1)", "distance_to_the_next_valence_band_eV": 0.0}, "structure": {"origin_choice": 2, "cell": {"a": 7.392, "c": 5.208}, "sites": [["Cs", "2c", 0.25, 0.25, 0.2486], ["Al", "2a", 0.25, 0.75, 0], ["N", "8g", 0.0763, 0.6696, 0.2284], ["H", "8g", 0.0341, 0.4101, 0.7958], ["H", "8g", 0.0702, 0.7279, 0.4043]], "relaxed_in": "r²SCAN+rVV10", "starting_structure": "a calculated one from the Materials Project"}, "ground_state": {"method": "r²SCAN+rVV10", "program": "dft", "energy_above_hull_meV_per_atom": 0, "magnetic_order": "none"}, "run_times": {"this_property": ["r²SCAN+rVV10 single point with band energies, 6 runs (28 atoms, 45 k-points): from 6 s (bands at 27 k-points) to 15 s (bands at 320 k-points) on 16 vCPUs (AMD EPYC), summing to 57 s.", "r²SCAN+rVV10 single point with band energies (28 atoms, 45 k-points, bands at 1 k-point): 7 s on 4 vCPUs (AMD EPYC).", "BoltzTraP2, band interpolation and Boltzmann transport (28 atoms, 7 bands, 401 irreducible k-points): 11 s on 4 vCPUs (Intel Xeon).", "Together these used 16 vCPU-minutes."]}}